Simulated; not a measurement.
{"formula": "YPd2Al5", "space_group": "Immm", "property": "plasma frequency and Fermi velocity", "method": {"name": "r²SCAN", "program": "The DFT code and BoltzTraP2 26.3.1", "known_error": "In our tests on 28 metals, its plasma frequencies missed the measured ones by 13% in the median and were mostly too high, most of all in the magnets Fe and FeSn, at 1.7 and 2.6 times the measured."}, "notes": ["BoltzTraP2 interpolated the bands from 268 irreducible k-points. The sums over the Fermi surface are at 300 K, without spin–orbit coupling. The plasma frequency is Drude's, unscreened. All electrons are taken to have one mean free path λ, which isn't calculated. Correlations that make electrons heavier are left out."], "values": {"plasma_frequency_eV": 5.22, "rms_fermi_velocity_1e5_m_per_s": 8.58, "resistivity_times_mean_free_path_1e-16_ohm_m2": 15.9, "lowest_plasma_frequency_eV": 4.88, "highest_plasma_frequency_eV": 5.45, "resistivity_times_mean_free_path_along_best_axis_1e-16_ohm_m2": 14.4, "resistivity_times_mean_free_path_along_worst_axis_1e-16_ohm_m2": 17.9}, "structure": {"cell": {"a": 3.995, "b": 7.294, "c": 9.734}, "sites": [["Y", "2a", 0, 0, 0], ["Pd", "4j", 0.5, 0, 0.2508], ["Al", "2d", 0.5, 0, 0.5], ["Al", "8l", 0, 0.1886, 0.3517]], "relaxed_in": "r²SCAN", "starting_structure": "a calculated one from the Alexandria database"}, "ground_state": {"method": "r²SCAN", "program": "dft", "energy_above_hull_meV_per_atom": 58, "magnetic_order": "none"}, "notes_on_the_results": {"notes": ["The plasma frequency is 5.45 eV along a, 5.32 along c and 4.88 along b, with a root mean square of 5.22. On their own k-mesh, these sums have 0.25 states per eV and atom at the Fermi level.", "The resistivity times λ is 14.4 × 10⁻¹⁶ Ω m² along a, 16.0 along c and 17.9 along b, with a harmonic mean of 15.9."]}, "run_times": {"this_property": ["r²SCAN single point with band energies (8 atoms, 320 k-points, bands at 98 k-points): 15 s on 4 vCPUs (AMD EPYC).", "r²SCAN single point with band energies, 2 runs (8 atoms, 320 k-points): 7 s (bands at 268 k-points) and 12 s (bands at 320 k-points) on 16 vCPUs (AMD EPYC).", "BoltzTraP2, band interpolation and Boltzmann transport, 2 runs (8 atoms, 5 bands): 11 s (98 irreducible k-points) and 12 s (268 irreducible k-points) on 4 vCPUs (AMD EPYC).", "Together these used 7.6 vCPU-minutes."]}}